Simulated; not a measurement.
{"formula": "FrSbBrF3", "space_group": "P-1", "property": "band gap", "method": {"name": "HSE06, without phonons or spin–orbit coupling, but for the values that name the coupling", "program": "dft"}, "notes": ["HSE06's band edges were sought on its k-mesh, at points where the ground state's bands lie at or near their edges, and where its own levels pointed to a narrower gap. So a place that symmetry doesn't fix is usually taken from those bands, and is only rough.", "The change that spin–orbit coupling makes to the gap is from HSE06 made self-consistent with it.", "Coordinates of k are in the reciprocal axes of the conventional cell.", "The remaining notes are on the crystal's structure and ground state.", "Nearly all the compounds of Fr from which the hull is built are copies of like elements' compounds, so a missing competing phase is likelier than usual."], "structure": {"cell": {"a": 4.645, "b": 8.194, "c": 9.372, "alpha": 111.96, "beta": 98.64, "gamma": 102.94}, "sites": [["Fr", "2i", 0.0071, 0.1759, 0.3442], ["Sb", "2i", 0.3238, 0.6422, 0.2013], ["Br", "2i", 0.4477, 0.2676, 0.0595], ["F", "2i", 0.2332, 0.2872, 0.7176], ["F", "2i", 0.311, 0.6097, 0.3994], ["F", "2i", 0.3868, 0.9077, 0.3198]], "relaxed_in": "r²SCAN", "starting_structure": "a guess, made by putting other elements into another crystal's structure, with its cell estimated from like compounds, by learned potentials and a fit to DFT's volumes"}, "values": {"band_gap_eV": 4.86, "gap_type": "indirect", "valence_top_at": "zone-boundary point k = (0, 0, 0.5)", "conduction_bottom_at": "zone-boundary point k = (0, 0.5, −0.5)", "least_direct_gap_eV": 4.98, "least_direct_gap_at": "near k = (0, 0.4, −0.42)", "band_gap_with_spin_orbit_eV": 4.77, "least_direct_gap_with_spin_orbit_eV": 4.89}, "ground_state": {"method": "r²SCAN", "program": "dft", "energy_above_hull_meV_per_atom": 0, "band_gap_eV": 4.28, "band_gap_with_spin_orbit_eV": 4.19, "magnetic_order": "none"}, "notes_on_the_results": {"on_the_method": {"known_error": "In our tests on ten ionic halides to which it gave 4 to 6 eV, HSE06 was 1.1 to 2.6 eV narrower than the measured band gap."}}, "run_times": {"this_property": ["HSE06 single point with band energies, 2 runs (12 atoms): 12 s (24 k-points, bands at 8 k-points) and 23 s (16 k-points, bands at 3 k-points) on 16 vCPUs.", "HSE06+SOC single point with band energies (12 atoms, 16 k-points, bands at 3 k-points): 7.0 min on 32 vCPUs (Intel Xeon).", "Together these used 3.9 vCPU-hours."]}}